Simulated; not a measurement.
{"material": "amorphous Er₀.₅Mg₀.₅O₀.₉₁N₀.₂₃ on monolayer WSe₂", "family": "amorphous insulators on monolayer channels", "design": {"channel": "WSe2", "host": "Er", "guest": "Mg", "share": 0.5, "nitrogen": 0.2}, "what": "one periodic stack of amorphous Er₀.₅Mg₀.₅O₀.₉₁N₀.₂₃ and monolayer WSe₂, with two interfaces", "formula": "Er31Mg31W12H8N15O59Se24", "method": "A stack is periodic, with one perfect trigonal prismatic sheet of 12 formula units between the two faces of a film of the insulator. The film was melted and quenched alone by the learned potential PET-MAD, with every mass set to 25 u, and four hydrogens on each face, which extra anions balance (two H₂O in an oxide). Restraints kept it within 21 Å, the anions apart, and each hydrogen on an anion near its face. That potential, with D3's dispersion, laid the sheet on the film and set the stack's height. Then r²SCAN+rVV10 relaxed its atoms for up to about eight steps at Γ, and r²SCAN at one other k-point lined up the sheet and the film's middle by the potentials at their atoms. The insulator's edges are medians over 6 cells of the glass alone, which PET-MAD quenched and r²SCAN relaxed. They are from PBE0 with 1/ε∞ of exact exchange, in one snapshot of PET-MAD's zero-point and 300 K vibrations. The sheet is cut from the 2H crystal, as r²SCAN+rVV10 relaxes that. Its edges are the free sheet's in HSE06, each moved as spin–orbit coupling moves r²SCAN's. The code is our DFT code, but for the crystal, the spin–orbit shifts and the glass's ε∞, which are VASP's.", "check_against_measurements": {"summary": "This method failed its check, against 20 barriers for holes by photoemission on MoS₂ and WS₂ of one or more layers. A change of insulator was 1.31 eV off (root mean square), where 0.5 was allowed and predicting no change gives 1.28. The values were 1.0 eV off, and the worst, one each of TiO₂ and ZnO, 2.5 eV. Three changes of channel on silica were 0.95 eV off, against 0.57. Six conduction edges by internal photoemission were from 0.4 eV too low to 1.4 eV too high. These figures are from before hydrogen was tethered to the anions in the melt. The channel's gap, which the barrier for electrons subtracts, is unchecked, as are the density, the permittivity and the bonds.", "properties": {}}, "known_limit": "Where our DFT code holds a lanthanide's 4f shell in the core, it uses pslibrary's PAW files with an added f projector. That projector was set by agreement with VASP, so a repeat in VASP isn't wholly independent.", "caveats": ["The barriers rest on the dipoles of the film's faces, which the potential and the assumed amount of hydrogen set, and the standard errors leave that out. The potential feels no long-range field, and nothing keeps a film unpolarised. So a stack's barriers are for the film's middle, between faces whose own can differ by 2 eV. An insulator that is grown on a sheet may meet it quite differently, and its screening of the sheet's gap isn't included.", "A stack has a gap if r²SCAN gives it over 0.3 eV at its one k-point. The others are averaged in, and the mean is unsound if they are the majority.", "The learned potential treated Er as Y. DFT has Er with its 4f shell in the core, so the edges leave out any 4f levels.", "By our own rule, a cell is partly crystallised if its cations' strongest Bragg peak is over half a perfect crystal's. Glassy ones have 0.15 to 0.4 of it, and some lie between.", "The hybrid's gaps of these glasses can miss those of real films by about 2 eV either way. Silica's is 9.9 eV against a measured 8.9 (Afanas'ev and Stesmans, 2000).", "The quick quench leaves defects in some films, such as molecules of water, or silicon with under four anions."], "this_stack": {"electron_barrier_ev": 2.426, "hole_barrier_ev": -0.323, "r2scan_gap_at_one_k_point_ev": 0.411}, "mean_of_all_stacks": {"electron_barrier_ev": 2.204, "hole_barrier_ev": -0.1, "percent_with_a_gap": 87.5}, "partly_crystallised": false, "strongest_bragg_peak_of_the_cations": 0.294, "closest_pair_across_without_hydrogen": {"atoms": "Se–Mg", "angstrom": 2.8}, "hydrogens_on_no_anion": 0, "oxygens_with_two_or_more_hydrogens": 0, "quench_ps": 15.0, "structure_from_learned_potential": {"lattice_angstrom": [[11.424, 0.0, 0.0], [-5.712, 9.894, 0.0], [0.0, 0.0, 25.678]], "sites_fractional": [["W", 0.1216, 0.6604, 0.0539], ["Se", 0.787, 0.3251, 0.989], ["Se", 0.7894, 0.3269, 0.1167], ["W", 0.2883, 0.9936, 0.053], ["Se", 0.9549, 0.6593, 0.9887], ["Se", 0.9545, 0.6613, 0.1179], ["W", 0.1216, 0.16, 0.0517], ["Se", 0.7863, 0.826, 0.9886], ["Se", 0.789, 0.8256, 0.1186], ["W", 0.286, 0.4926, 0.0536], ["Se", 0.9526, 0.1584, 0.9879], ["Se", 0.958, 0.1604, 0.1176], ["W", 0.4513, 0.825, 0.0557], ["Se", 0.1214, 0.494, 0.9885], ["Se", 0.1207, 0.4934, 0.1187], ["W", 0.4548, 0.3261, 0.0536], ["Se", 0.1212, 0.9925, 0.9868], ["Se", 0.1217, 0.9947, 0.1167], ["W", 0.6222, 0.6595, 0.054], ["Se", 0.2896, 0.3283, 0.988], ["Se", 0.2862, 0.3254, 0.1171], ["W", 0.7895, 0.9923, 0.0545], ["Se", 0.4542, 0.661, 0.9906], ["Se", 0.454, 0.6571, 0.1185], ["W", 0.6192, 0.1604, 0.0548], ["Se", 0.2889, 0.8259, 0.9892], ["Se", 0.2855, 0.8273, 0.1195], ["W", 0.7878, 0.4939, 0.0536], ["Se", 0.4559, 0.1603, 0.9885], ["Se", 0.4518, 0.1593, 0.119], ["W", 0.9543, 0.8269, 0.0527], ["Se", 0.6215, 0.4934, 0.9889], ["Se", 0.6214, 0.4926, 0.1189], ["W", 0.9565, 0.3268, 0.0532], ["Se", 0.6184, 0.9918, 0.9933], ["Se", 0.6221, 0.9936, 0.1194], ["Mg", 0.0981, 0.9041, 0.4525], ["O", 0.3279, 0.7363, 0.3243], ["O", 0.8723, 0.8341, 0.8406], ["N", 0.8942, 0.8954, 0.6072], ["Er", 0.1918, 0.3967, 0.5575], ["O", 0.2363, 0.8977, 0.5032], ["O", 0.3597, 0.811, 0.8122], ["Er", 0.5165, 0.5217, 0.6126], ["O", 0.8431, 0.3339, 0.587], ["O", 0.468, 0.0615, 0.5831], ["Er", 0.612, 0.9582, 0.4064], ["O", 0.9176, 0.2522, 0.2434], ["O", 0.432, 0.2778, 0.3631], ["Er", 0.3881, 0.0996, 0.4127], ["O", 0.4356, 0.0751, 0.7383], ["Mg", 0.0356, 0.9023, 0.6657], ["O", 0.6864, 0.8782, 0.4735], ["O", 0.5495, 0.0785, 0.4669], ["O", 0.3457, 0.3017, 0.2491], ["O", 0.9715, 0.6898, 0.5496], ["Er", 0.6664, 0.3328, 0.6265], ["N", 0.909, 0.8749, 0.7258], ["N", 0.886, 0.3522, 0.8088], ["Er", 0.8733, 0.1389, 0.3198], ["O", 0.4252, 0.5215, 0.3221], ["Mg", 0.7602, 0.2739, 0.2193], ["Er", 0.8751, 0.5413, 0.3876], ["O", 0.0834, 0.2755, 0.4866], ["O", 0.8491, 0.8023, 0.3377], ["Er", 0.6092, 0.0351, 0.7138], ["Er", 0.8693, 0.1611, 0.8291], ["Er", 0.3445, 0.7254, 0.6105], ["Er", 0.714, 0.8838, 0.5599], ["Er", 0.0822, 0.9533, 0.3125], ["O", 0.585, 0.7463, 0.3852], ["Er", 0.5419, 0.822, 0.8372], ["O", 0.0591, 0.5182, 0.6798], ["O", 0.0745, 0.6457, 0.7709], ["Er", 0.7815, 0.7773, 0.4252], ["Mg", 0.1817, 0.7548, 0.3557], ["Er", 0.6361, 0.2749, 0.3262], ["Er", 0.3372, 0.9916, 0.6582], ["O", 0.8725, 0.4115, 0.4659], ["O", 0.1551, 0.9574, 0.8171], ["N", 0.985, 0.8535, 0.2316], ["Mg", 0.4647, 0.6823, 0.716], ["N", 0.6887, 0.5414, 0.4314], ["O", 0.8525, 0.4723, 0.2332], ["O", 0.1631, 0.886, 0.7159], ["Mg", 0.8262, 0.7035, 0.5917], ["Mg", 0.5493, 0.4831, 0.3741], ["N", 0.0616, 0.16, 0.8215], ["Er", 0.1262, 0.265, 0.2299], ["N", 0.575, 0.1731, 0.252], ["O", 0.6752, 0.9617, 0.3163], ["Mg", 0.8792, 0.1906, 0.613], ["Mg", 0.1722, 0.7164, 0.7025], ["Er", 0.2597, 0.3584, 0.7996], ["Mg", 0.671, 0.787, 0.3151], ["O", 0.6889, 0.2687, 0.7052], ["Er", 0.4644, 0.9523, 0.2839], ["Er", 0.9915, 0.553, 0.6062], ["Er", 0.7312, 0.2262, 0.5109], ["Er", 0.3428, 0.6021, 0.3883], ["O", 0.1791, 0.7772, 0.6231], ["Mg", 0.4329, 0.9388, 0.5169], ["O", 0.4692, 0.7858, 0.234], ["N", 0.1993, 0.0506, 0.6091], ["Mg", 0.3879, 0.1554, 0.2434], ["Er", 0.4844, 0.2843, 0.7358], ["O", 0.165, 0.5756, 0.55], ["Er", 0.8398, 0.6412, 0.2664], ["O", 0.6996, 0.0072, 0.8796], ["O", 0.3756, 0.3843, 0.5476], ["Mg", 0.5271, 0.4835, 0.4939], ["N", 0.8025, 0.5539, 0.6446], ["Mg", 0.0407, 0.0774, 0.5889], ["O", 0.2792, 0.9809, 0.2769], ["O", 0.6209, 0.3422, 0.535], ["Er", 0.875, 0.456, 0.7393], ["Er", 0.7938, 0.5431, 0.5032], ["Mg", 0.3552, 0.6215, 0.2731], ["O", 0.1974, 0.3687, 0.3866], ["O", 0.1244, 0.5802, 0.4027], ["N", 0.4642, 0.3135, 0.6476], ["O", 0.9798, 0.703, 0.4436], ["O", 0.4008, 0.5235, 0.4578], ["O", 0.6677, 0.486, 0.3144], ["Mg", 0.1295, 0.868, 0.5678], ["O", 0.7129, 0.9995, 0.7777], ["O", 0.4912, 0.8141, 0.5503], ["N", 0.0888, 0.26, 0.6252], ["Mg", 0.7896, 0.8997, 0.6712], ["O", 0.3132, 0.1852, 0.4707], ["O", 0.1935, 0.9261, 0.3856], ["Mg", 0.7873, 0.8741, 0.782], ["Mg", 0.6173, 0.5802, 0.8128], ["O", 0.2276, 0.5027, 0.8517], ["O", 0.2793, 0.5223, 0.7448], ["O", 0.3306, 0.5339, 0.6299], ["O", 0.6454, 0.6629, 0.2484], ["Mg", 0.4974, 0.7167, 0.4859], ["Mg", 0.2745, 0.3045, 0.3299], ["Mg", 0.2519, 0.228, 0.6544], ["O", 0.9612, 0.9469, 0.4631], ["O", 0.2557, 0.2204, 0.7305], ["Er", 0.9776, 0.7687, 0.7863], ["O", 0.7678, 0.5721, 0.7671], ["O", 0.19, 0.4659, 0.2537], ["Mg", 0.2206, 0.6199, 0.7984], ["O", 0.6218, 0.6996, 0.6673], ["O", 0.5225, 0.0655, 0.3599], ["N", 0.6605, 0.642, 0.5426], ["Mg", 0.038, 0.9963, 0.8617], ["Er", 0.3846, 0.1902, 0.5519], ["O", 0.006, 0.6578, 0.3173], ["O", 0.4673, 0.3995, 0.7992], ["O", 0.7355, 0.0297, 0.6499], ["O", 0.557, 0.6497, 0.8729], ["O", 0.841, 0.1256, 0.4115], ["Er", 0.0046, 0.3508, 0.417], ["N", 0.0777, 0.1465, 0.3023], ["N", 0.4082, 0.8291, 0.6875], ["Mg", 0.295, 0.9303, 0.7821], ["Mg", 0.5126, 0.467, 0.2684], ["Er", 0.1534, 0.6807, 0.4794], ["O", 0.83, 0.1042, 0.54], ["O", 0.5957, 0.7234, 0.7756], ["N", 0.8688, 0.3479, 0.3455], ["Mg", 0.9146, 0.0834, 0.4745], ["Mg", 0.1052, 0.0606, 0.7623], ["Mg", 0.7529, 0.6541, 0.7019], ["O", 0.377, 0.773, 0.4501], ["Mg", 0.1723, 0.4335, 0.6799], ["Er", 0.0069, 0.4697, 0.2797], ["Mg", 0.2559, 0.3165, 0.4515], ["H", 0.6357, 0.7044, 0.2173], ["H", 0.059, 0.862, 0.2071], ["H", 0.4927, 0.7923, 0.1979], ["H", 0.9382, 0.8971, 0.2127], ["H", 0.6944, 0.0116, 0.9169], ["H", 0.5372, 0.6132, 0.9074], ["H", 0.2068, 0.4988, 0.8881], ["H", 0.9527, 0.4269, 0.8329]]}, "structure_after_r2scan": {"lattice_angstrom": [[11.424, 0.0, 0.0], [-5.712, 9.894, 0.0], [0.0, 0.0, 25.678]], "sites_fractional": [["W", 0.0723, 0.6442, 0.0529], ["Se", 0.7394, 0.3105, 0.988], ["Se", 0.7404, 0.3105, 0.1172], ["W", 0.2408, 0.9779, 0.0521], ["Se", 0.9062, 0.6435, 0.9871], ["Se", 0.9065, 0.6457, 0.1181], ["W", 0.0736, 0.1446, 0.0511], ["Se", 0.7386, 0.8096, 0.9868], ["Se", 0.7405, 0.8112, 0.1174], ["W", 0.239, 0.4775, 0.0526], ["Se", 0.907, 0.1453, 0.987], ["Se", 0.908, 0.1436, 0.1172], ["W", 0.4053, 0.8098, 0.0535], ["Se", 0.073, 0.4782, 0.9874], ["Se", 0.0728, 0.4776, 0.1182], ["W", 0.4071, 0.3104, 0.0529], ["Se", 0.0735, 0.9771, 0.9863], ["Se", 0.0735, 0.9786, 0.116], ["W", 0.5731, 0.6439, 0.0526], ["Se", 0.2418, 0.3125, 0.987], ["Se", 0.2386, 0.3098, 0.117], ["W", 0.7399, 0.9772, 0.0522], ["Se", 0.4062, 0.6446, 0.9879], ["Se", 0.4058, 0.6423, 0.1179], ["W", 0.572, 0.1435, 0.0532], ["Se", 0.2398, 0.8099, 0.9877], ["Se", 0.2389, 0.8111, 0.1183], ["W", 0.7408, 0.4787, 0.053], ["Se", 0.4076, 0.145, 0.9874], ["Se", 0.4056, 0.1434, 0.1184], ["W", 0.906, 0.8103, 0.0518], ["Se", 0.5736, 0.4773, 0.9877], ["Se", 0.5735, 0.4776, 0.1182], ["W", 0.9076, 0.3111, 0.0525], ["Se", 0.5699, 0.9763, 0.9885], ["Se", 0.5737, 0.9774, 0.1181], ["Mg", 0.1011, 0.8942, 0.4522], ["O", 0.3403, 0.7444, 0.3282], ["O", 0.8837, 0.8334, 0.838], ["N", 0.9054, 0.9034, 0.6049], ["Er", 0.2033, 0.4019, 0.5587], ["O", 0.2492, 0.8989, 0.5002], ["O", 0.3762, 0.8145, 0.8125], ["Er", 0.5275, 0.5297, 0.6103], ["O", 0.8559, 0.3425, 0.5871], ["O", 0.4718, 0.0575, 0.5825], ["Er", 0.6268, 0.9635, 0.4082], ["O", 0.9266, 0.2588, 0.2444], ["O", 0.4379, 0.2721, 0.3619], ["Er", 0.3967, 0.0983, 0.4156], ["O", 0.4476, 0.0813, 0.7354], ["Mg", 0.0488, 0.9063, 0.6631], ["O", 0.7022, 0.8836, 0.4738], ["O", 0.5648, 0.0804, 0.4674], ["O", 0.3504, 0.3101, 0.249], ["O", 0.987, 0.6962, 0.5489], ["Er", 0.6868, 0.3508, 0.6274], ["N", 0.9241, 0.8807, 0.7238], ["N", 0.9043, 0.3546, 0.8057], ["Er", 0.8798, 0.1466, 0.3218], ["O", 0.4316, 0.5258, 0.3242], ["Mg", 0.7671, 0.283, 0.2243], ["Er", 0.8865, 0.5358, 0.3915], ["O", 0.096, 0.2787, 0.4884], ["O", 0.8603, 0.8049, 0.3399], ["Er", 0.6222, 0.0442, 0.7124], ["Er", 0.8806, 0.1632, 0.826], ["Er", 0.3583, 0.731, 0.61], ["Er", 0.7254, 0.8914, 0.559], ["Er", 0.0876, 0.9571, 0.3164], ["O", 0.5989, 0.7527, 0.3871], ["Er", 0.5612, 0.8322, 0.8336], ["O", 0.0691, 0.5221, 0.6791], ["O", 0.0879, 0.6487, 0.771], ["Er", 0.7875, 0.7752, 0.4262], ["Mg", 0.188, 0.7556, 0.3581], ["Er", 0.641, 0.277, 0.3305], ["Er", 0.3492, 0.9915, 0.6574], ["O", 0.882, 0.4097, 0.4666], ["O", 0.1674, 0.9588, 0.8153], ["N", 0.9938, 0.8502, 0.2355], ["Mg", 0.4798, 0.6886, 0.7139], ["N", 0.7045, 0.5392, 0.4307], ["O", 0.8646, 0.482, 0.234], ["O", 0.1744, 0.8868, 0.7147], ["Mg", 0.8395, 0.7113, 0.5894], ["Mg", 0.5547, 0.4831, 0.3774], ["N", 0.0721, 0.163, 0.8187], ["Er", 0.1329, 0.2732, 0.2348], ["N", 0.5806, 0.1781, 0.2559], ["O", 0.6844, 0.9694, 0.3183], ["Mg", 0.8922, 0.1976, 0.6124], ["Mg", 0.1856, 0.7187, 0.7018], ["Er", 0.2751, 0.3625, 0.7952], ["Mg", 0.6838, 0.7957, 0.3175], ["O", 0.7016, 0.2795, 0.7047], ["Er", 0.4704, 0.9566, 0.2887], ["Er", 0.0061, 0.5602, 0.6053], ["Er", 0.7412, 0.2326, 0.5127], ["Er", 0.3531, 0.6055, 0.3908], ["O", 0.1946, 0.7806, 0.622], ["Mg", 0.4469, 0.9405, 0.517], ["O", 0.4713, 0.7939, 0.236], ["N", 0.2146, 0.056, 0.6094], ["Mg", 0.3923, 0.1629, 0.2537], ["Er", 0.4982, 0.2895, 0.7332], ["O", 0.1774, 0.5791, 0.5507], ["Er", 0.8476, 0.6435, 0.2732], ["O", 0.7198, 0.0099, 0.8799], ["O", 0.3839, 0.3891, 0.5492], ["Mg", 0.5381, 0.4707, 0.4937], ["N", 0.8235, 0.5656, 0.6435], ["Mg", 0.0569, 0.0845, 0.5885], ["O", 0.2831, 0.9816, 0.2807], ["O", 0.6355, 0.3483, 0.5368], ["Er", 0.8901, 0.4632, 0.7383], ["Er", 0.8085, 0.5484, 0.5033], ["Mg", 0.3624, 0.6283, 0.2761], ["O", 0.2071, 0.3734, 0.3894], ["O", 0.135, 0.5779, 0.4052], ["N", 0.4818, 0.3252, 0.646], ["O", 0.9934, 0.6974, 0.4451], ["O", 0.4256, 0.5225, 0.4531], ["O", 0.6709, 0.484, 0.3151], ["Mg", 0.1487, 0.8749, 0.5663], ["O", 0.7233, 0.0061, 0.7767], ["O", 0.5055, 0.8149, 0.5512], ["N", 0.1025, 0.2664, 0.6251], ["Mg", 0.8031, 0.9062, 0.6694], ["O", 0.3554, 0.2114, 0.4728], ["O", 0.2022, 0.9313, 0.3865], ["Mg", 0.8038, 0.8814, 0.7797], ["Mg", 0.634, 0.5901, 0.8118], ["O", 0.2531, 0.5055, 0.8513], ["O", 0.2929, 0.5248, 0.7435], ["O", 0.3442, 0.5422, 0.6289], ["O", 0.6581, 0.6697, 0.2511], ["Mg", 0.5153, 0.7136, 0.487], ["Mg", 0.2809, 0.3091, 0.3331], ["Mg", 0.268, 0.2357, 0.6535], ["O", 0.9703, 0.9465, 0.4593], ["O", 0.2736, 0.2261, 0.7297], ["Er", 0.9931, 0.7741, 0.7826], ["O", 0.7878, 0.5798, 0.7656], ["O", 0.195, 0.4723, 0.2568], ["Mg", 0.2351, 0.6217, 0.7983], ["O", 0.6353, 0.7036, 0.6654], ["O", 0.5309, 0.0685, 0.3627], ["N", 0.6721, 0.6433, 0.5399], ["Mg", 0.0486, 0.9976, 0.8577], ["Er", 0.4044, 0.1999, 0.5557], ["O", 0.0111, 0.6531, 0.3209], ["O", 0.4823, 0.4088, 0.7964], ["O", 0.7497, 0.0397, 0.6514], ["O", 0.5718, 0.6638, 0.8749], ["O", 0.8527, 0.1285, 0.4108], ["Er", 0.0159, 0.3509, 0.4191], ["N", 0.0842, 0.1502, 0.3043], ["N", 0.4237, 0.8357, 0.6868], ["Mg", 0.3092, 0.9327, 0.7804], ["Mg", 0.5198, 0.4736, 0.2707], ["Er", 0.168, 0.6816, 0.4807], ["O", 0.8352, 0.1086, 0.5395], ["O", 0.6116, 0.7317, 0.7739], ["N", 0.875, 0.3468, 0.3463], ["Mg", 0.9221, 0.0819, 0.4743], ["Mg", 0.1209, 0.0637, 0.7595], ["Mg", 0.7678, 0.6598, 0.7], ["O", 0.3868, 0.7659, 0.4528], ["Mg", 0.184, 0.439, 0.6785], ["Er", 0.0119, 0.4731, 0.282], ["Mg", 0.2708, 0.3215, 0.4537], ["H", 0.6585, 0.7148, 0.2193], ["H", 0.0778, 0.8672, 0.2156], ["H", 0.5122, 0.8104, 0.2023], ["H", 0.9565, 0.9028, 0.2165], ["H", 0.7307, 0.9948, 0.9159], ["H", 0.4931, 0.5957, 0.8927], ["H", 0.1977, 0.475, 0.8819], ["H", 0.9619, 0.4352, 0.8296]]}, "definitions": "The barrier for holes is the channel's valence edge less the insulator's, and that for electrons is the insulator's conduction edge less the channel's. By our own rule, the glass's valence edge passes over one filled level for every 20 anions, which in oxides usually puts it 0.2 to 0.7 eV under the highest, and with nitrogen can put it further. Its conduction edge passes over up to as many empty levels that are spread over fewer than ten atoms.", "run_times": ["r²SCAN and HSE06 on the channel in our DFT code, 2 runs (3 to 12 atoms): 24 to 45 s each on 16 vCPUs (AMD EPYC, Intel Xeon).", "melt, quench and vibrations of the glass with PET-MAD, 6 runs (111 atoms): 1,550 to 1,617 s each on 4 vCPUs (AMD EPYC).", "r²SCAN relaxation of the glass in our DFT code, 6 runs (111 atoms): 179 to 303 s each on 16 vCPUs (AMD EPYC, Intel Xeon).", "levels of the glass in our DFT code, once with HSE06 and twice with dielectric-dependent PBE0, 6 runs (111 atoms): 250 to 359 s each on 16 vCPUs (AMD EPYC).", "melt and quench of the film with PET-MAD, 16 runs (144 atoms): 1,059 to 2,500 s each on 4 vCPUs (AMD EPYC, Intel Xeon).", "relaxation of the sheet on the film with PET-MAD and D3, 16 runs (180 atoms): 201 to 595 s each on 4 vCPUs (AMD EPYC, Intel Xeon).", "r²SCAN+rVV10 relaxation of the stack in our DFT code, 16 runs (180 atoms): 109 to 325 s each on 16 vCPUs (AMD EPYC, Intel Xeon)."]}